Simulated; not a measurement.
{"formula": "Sc3Co5B2", "space_group": "P4/mbm", "property": "magnetic ground state among collinear orders", "method": {"name": "r²SCAN", "program": "dft", "known_error": "On metals of V to Ni other than oxides and halides in our tests, it told rightly whether a magnet has a net moment or is an antiferromagnet in 82 of 96, made strong magnets' net moments 14% too large on average, and gave moments to 13 of 22 that have no magnetic order. Its competing phases and elements may have used any of our builds. Put on one zero, their energies agreed within 0.13 meV per atom in nine of ten, but about one magnetic run in fifty ended in another state."}, "notes": ["The moments are spins alone, and a site's is that within a sphere whose radius is about 0.4 of its atom's shortest bond.", "A label such as Sc1 counts that element's sites, in the structure's order.", "Moments that are too large can reverse the polarisation's sign, as they do in iron.", "r²SCAN puts the magnetic metals Cr, Fe and Co too low in energy beside many of their compounds, so one that has been made can seem unstable, most of all where that element is among its competing phases.", "In our tests r²SCAN made most magnetic metals' net moments too large, a few by over half. A weak moment can be several times too large, and even a large one may not be real."], "caution": "Some of these results are doubtful; see the notes after them.", "values": {"magnetic_order": "ferrimagnetic", "kind_of_order_is_decided_in_this_method": false, "net_moment_μB_per_formula_unit": 0.22, "magnetisation_T": 0.021, "site_moments_μB": {"Sc1": [0.13, -0.13], "Co1": 0.54, "Co2": [0.46, -0.57]}, "spin_polarisation_at_fermi_level_percent": -2, "list_of_orders": [{"order": "the ground state's order (spins opposed in half of the Co1–Co2 pairs at 2.48 Å and none of the Co1–Co1 pairs at 6.32 Å)", "energy_meV_per_magnetic_atom": -7.6}, {"order": "spins opposed in half of the Co1–Co2 pairs at 2.48 Å and all of the Co1–Co1 pairs at 6.32 Å", "energy_meV_per_magnetic_atom": -7.2}, {"order": "spins opposed in 5/8 of the Co1–Co2 pairs at 2.48 Å and none of the Co1–Co1 pairs at 6.32 Å", "energy_meV_per_magnetic_atom": -6.4}, {"order": "spins opposed in all of the Co1–Co2 pairs at 2.48 Å and none of the Co1–Co1 pairs at 6.32 Å", "energy_meV_per_magnetic_atom": -6.2}, {"order": "parallel spins (0.2 μB on Co)", "energy_meV_per_magnetic_atom": 0}]}, "structure": {"cell": {"a": 8.935, "c": 2.969}, "sites": [["Sc", "2a", 0, 0, 0], ["Sc", "4g", 0.1756, 0.6756, 0], ["Co", "2c", 0, 0.5, 0.5], ["Co", "8j", 0.07, 0.231, 0.5], ["B", "4g", 0.3812, 0.8812, 0]], "relaxed_in": "r²SCAN", "starting_structure": "a calculated one from the Alexandria database"}, "ground_state": {"method": "r²SCAN", "program": "dft", "energy_above_hull_meV_per_atom": 31}, "notes_on_the_results": {"notes": ["Another order lies about as low in the rougher runs, and the net moment is small, so the kind of order isn't decided.", "By their coarse meshes of k-points, the list's energies can be several meV off.", "The polarisation is averaged over about 0.1 eV, and is negative since it favours the minority spin.", "Spins are opposed in half of the Co1–Co2 pairs at 2.48 Å and in all of the Co2–Co2 pairs at 2.51 Å.", "This is the lowest state found from 78 collinear starts. The list's distances and energies, per Co, are from rougher runs with fewer k-points, on the structure relaxed from parallel spins. With the two compared states relaxed and with the full k-points, this state lies 7.4 meV per Co below parallel spins. The list leaves out further states, from −6.3 up."]}}